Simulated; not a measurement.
{"formula": "HgGa2O4", "space_group": "Fd-3m", "property": "refractive index and optical absorption", "method": {"name": "r²SCAN by independent particles, moved to HSE06's gap, without excitons, local fields, phonons or spin–orbit coupling", "program": "dft", "known_error": "In our tests on 54 crystals with direct gaps over 1.2 eV, it missed the refractive index measured below the gap by 3% on average, while Abbe numbers were about a quarter too high, and absorption near the edge was often only half the measured."}, "notes": ["The onsets share the error of HSE06's gap. In our tests on 31 oxides and halides of Zn, Cd, Ga, In, Ge, Sn or Sb, HSE06's gap was nearly always narrower than the measured one, by 0.55 eV on average.", "The remaining notes are on the crystal's structure and ground state.", "The gap in r²SCAN is typically 20 to 30% too narrow, by our tests."], "caution": "Some of these results are doubtful; see the notes after them.", "values": {"refractive_index_at_long_wavelengths": 2.11, "electronic_permittivity": 4.46, "refractive_index_at_589_nm": 2.3, "abbe_number": null, "onset_of_direct_absorption_at_1_per_μm_eV": 2.21, "onset_above_band_gap_eV": 0.03, "onset_of_direct_absorption_at_10_per_μm_eV": 3.22, "direct_absorption_at_589_nm_per_μm": 0, "efficiency_of_an_ideal_solar_cell_0.5_μm_thick_by_direct_absorption_percent": 17.9}, "structure": {"origin_choice": 2, "cell": {"a": 8.693}, "sites": [["Hg", "8a", 0.125, 0.125, 0.125], ["Ga", "16d", 0.5, 0.5, 0.5], ["O", "32e", 0.2702, 0.2702, 0.2702]], "relaxed_in": "r²SCAN", "starting_structure": "a calculated one from the Materials Project"}, "ground_state": {"method": "r²SCAN", "program": "dft", "energy_above_hull_meV_per_atom": 48, "magnetic_order": "none"}, "notes_on_the_results": {"notes": ["Every transition is moved up by 1.01 eV, which makes the least direct gap 2.20 eV, as in HSE06. The band gap in HSE06 is 2.18 eV, and without phonons nothing is absorbed between the two.", "The transition across r²SCAN's least direct gap, at Γ, is allowed: its Kane energy 2|p|²/m is 5.56 eV, as a mean over polarisations. That is summed over the 3 transitions within about 0.03 eV of the lowest.", "Up to 9 eV, the mean ε₂, smoothed by 0.1 eV, has peaks of 6.1 at 6.0 eV, 1.3 at 7.2 eV and 2.1 at 8.2 eV.", "The index rises by 0.0787 from 656 to 486 nm, for an Abbe number of 16.6, which doesn't count, since the crystal absorbs at or near those wavelengths.", "Sunlight (AM1.5G) offers 11.0 mA/cm² above the band gap of 2.18 eV, of which a film 500 nm thick on a mirror, with no reflection at its front, absorbs 10.3. With only the radiative loss of a perfect absorber with that gap, a film's efficiency would be 17.9%.", "Spin–orbit coupling, which is left out, narrows the least direct gap by 0.08 eV, and may move the onsets by as much.", "The remaining notes are on the crystal's structure and ground state.", "Another structure of this formula, one from the Materials Project in space group Pnma, lies 16 meV per atom below the crystal."]}, "run_times": {"this_property": ["HSE06 single point with band energies (14 atoms, 5×5×5 k-mesh, bands at 5 k-points): 27 s on 16 vCPUs (AMD EPYC).", "r²SCAN single point with independent-particle optics (14 atoms, 5×5×5 k-mesh, 108 bands, k·p interpolation between the k-points): 34 s on 4 vCPUs (Intel Xeon).", "r²SCAN single point with independent-particle optics (14 atoms, 5×5×5 k-mesh, 1 k-point for the optics, 18 empty bands): 11 s on 4 vCPUs (Intel Xeon).", "Together these used 10 vCPU-minutes."]}}